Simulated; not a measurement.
{"formula": "CuNbO3Cl", "space_group": "P-1", "property": "relaxed structure and formation energy", "method": {"name": "r²SCAN", "program": "dft", "known_error": "On oxides and halides in our tests, it missed measured formation enthalpies by 0.07 eV per atom and volumes by 1% on average. Its competing phases and elements may have used any of our builds. Put on one zero, their energies agreed within 0.13 meV per atom in nine of ten, but about one magnetic run in fifty ended in another state."}, "notes": ["The hull is built from a list of measured and predicted phases of these elements, in the same method. Most of those were relaxed by a learned potential and then loosely by DFT, which in a few left the potential's cell as it was.", "In our tests the cohesive energies of 22 transition metals missed by 0.4 eV per atom on average, and a compound carries its elements' errors in proportion.", "A label such as O1 counts that element's sites, in the structure's order.", "The formation energy is relative to fcc Cu, bcc Nb, O₂ molecules and Cl₂ molecules.", "Our list of phases has no other structure of this formula, so none was compared.", "r²SCAN can choose the wrong magnetic order, or give one to a crystal that really has none."], "caution": "Some of these results are doubtful; see the notes after them.", "structure": {"cell": {"a": 3.848, "b": 6.664, "c": 7.54, "alpha": 65.05, "beta": 80.29, "gamma": 89.37}, "sites": [["Cu", "2i", 0.16, 0.2195, 0.3454], ["Nb", "2i", 0.2002, 0.8093, 0.1793], ["O", "2i", 0.1327, 0.9099, 0.3781], ["O", "2i", 0.1654, 0.5169, 0.3169], ["O", "2i", 0.2757, 0.1305, 0.9068], ["Cl", "2i", 0.3043, 0.701, 0.8567]], "relaxed_in": "r²SCAN", "before_relaxation": {"source": "a calculated one from the Open Quantum Materials Database", "space_group": "P-1", "cell": {"a": 3.835, "b": 6.716, "c": 7.183, "alpha": 63.93, "beta": 83.42, "gamma": 88.74}, "sites": [["Cu", "2i", 0.2026, 0.2052, 0.3618], ["Nb", "2i", 0.2286, 0.7943, 0.1863], ["O", "2i", 0.175, 0.902, 0.3919], ["O", "2i", 0.2193, 0.4974, 0.3398], ["O", "2i", 0.2607, 0.1372, 0.9036], ["Cl", "2i", 0.2894, 0.7033, 0.858]]}}, "values": {"formation_energy_eV_per_atom": -1.945, "energy_above_hull_meV_per_atom": 58, "cohesive_energy_eV_per_atom": 5.3, "band_gap_eV": 1.06, "gap_is_direct": false, "least_direct_gap_eV": 1.08, "density_g_per_cm3": 4.62, "volume_Å3_per_atom": 14.37, "magnetic_order": "antiferromagnetic", "kind_of_order_is_decided_in_this_method": true, "net_moment_μB_per_formula_unit": 0.0, "dimensions_of_bonding": 3, "is_polar": false, "nearest_neighbours_Å": {"Nb–O": 1.77, "Cu–O": 1.9, "Cu–Cl": 2.27}, "neighbours": {"Cu": "3 O (1 at 1.90, 1 at 1.97 and 1 at 2.02 Å) and 2 Cl at 2.27 and 2.45 Å", "Nb": "5 O at 1.77 to 2.23 Å and 1 Cl at 2.78 Å [NbO₅Cl octahedron, uneven bonds, angles 73 to 103°]", "O1": "1 Nb at 1.86 Å and 2 Cu at 1.97 and 2.02 Å", "O2": "1 Nb at 1.77 Å and 1 Cu at 1.90 Å (Nb–O–Cu 154°)", "O3": "3 Nb (1 at 2.00, 1 at 2.03 and 1 at 2.23 Å)", "Cl": "2 Cu at 2.27 and 2.45 Å (109° apart) and 1 Nb at 2.78 Å"}, "shortest_distances_of_other_pairs_Å": {"Cu–Cu": 2.98, "Nb–Nb": 3.36, "Cu–Nb": 3.45}, "lowest_mixture_of_other_formulas": [{"formula": "Nb2O5", "space_group": "C2/c", "share_of_atoms": 0.583, "formation_energy_eV_per_atom": -2.889, "structure_is_from": "the Materials Project"}, {"formula": "CuCl2", "space_group": "C2/m", "share_of_atoms": 0.25, "formation_energy_eV_per_atom": -0.755, "structure_is_from": "the Materials Project"}, {"formula": "CuO", "space_group": "C2/c", "share_of_atoms": 0.167, "formation_energy_eV_per_atom": -0.771, "structure_is_from": "the Materials Project"}], "energy_above_that_mixture_meV_per_atom": 58}, "notes_on_the_results": {"notes": ["DFT reaches this structure both by itself and after a learned potential has taken the relaxation's first steps. No distortion of lower symmetry was looked for, except any that an order of spins or orbitals brings, so the crystal may be unstable against one.", "Through its 3 O and 2 Cl, Cu shares an edge with 1 Cu, and corners with 2 Cu (Cu–Cl–Cu 109°) and 5 Nb. Through its 5 O and 1 Cl, Nb shares edges with 2 Nb, and corners with 5 Cu and 2 Nb (Nb–O–Nb 146°).", "The band gap is indirect, from the zone-boundary point k = (0, 0.5, 0.5) to the zone-boundary point k = (0, 0.5, 0). The least direct gap lies at a point near k = (0.01, 0.42, 0.17). Here k is in the reciprocal axes of the conventional cell.", "Without a U, the gap in r²SCAN of a compound with moments on an open d shell can be several times too narrow."]}, "run_times": {"relaxation_and_ground_state": ["The learned potential PET-MAD, first guess at the structure, which DFT may not use (12 atoms): 13 s on 4 vCPUs (AMD EPYC).", "r²SCAN single point, 5 runs (12 atoms): from 9 s (72 k-points, light settings) to 26 s (72 k-points, spin-polarised, light settings) on 4 vCPUs (Intel Xeon), summing to 98 s.", "r²SCAN single point, 21 runs (spin-polarised): from 6 s (12 atoms, 96 k-points, light settings) to 44 s (12 atoms, 360 k-points) on 16 vCPUs, summing to 6.2 min.", "r²SCAN relaxation, 4 runs (12 atoms, spin-polarised): from 9 s (54 k-points, 2 steps) to 32 s (112 k-points, 8 steps) on 16 vCPUs (Intel Xeon), summing to 69 s.", "r²SCAN single point with band energies, 2 runs (12 atoms, 240 k-points, spin-polarised): 16 s (bands at 61 k-points) and 3.2 min (bands at 216 k-points) on 16 vCPUs.", "Together these used 3.0 vCPU-hours."]}}